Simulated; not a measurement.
{"material": "amorphous Al₂Ti₂O₇ on SiGe₃", "family": "amorphous insulators on silicon, germanium and other cubic channels", "design": {"channel": "SiGe3", "host": "Al", "guest": "Ti", "share": 0.5, "nitrogen": 0}, "what": "one periodic stack of amorphous Al₂Ti₂O₇ and SiGe₃(001), with two interfaces", "formula": "Al24Ti24Ge64O100Si24", "method": "A stack is periodic, with two abrupt interfaces on SiGe₃(001), and has no native oxide, interlayer, hydrogen or fixed charge. The insulator has just enough extra anions to take the electrons of the faces' cut bonds. The channel is an unstrained, ordered cell of eight atoms, and not a random alloy. The insulator was melted and quenched between the faces by the learned potential PET-MAD, with every mass set to 25 u, under restraints that keep the channel whole, its back bonds free of anions, the anions apart and the film unpolarised. Then r²SCAN relaxed it for up to about eight steps at one k-point, with the channel's inner planes held, and lined up the two sides by the potentials at their atoms. The insulator's edges are medians over 6 cells of the glass alone, which PET-MAD quenched and r²SCAN relaxed. They are from PBE0 with 1/ε∞ of exact exchange, in one snapshot of PET-MAD's zero-point and 300 K vibrations. The channel's edges are HSE06's at r²SCAN's lattice, with the valence edge raised as spin–orbit coupling raises r²SCAN's. The code is our DFT code, but for the channel's lattice and spin–orbit shift and the glass's ε∞, which are VASP's.", "check_against_measurements": {"summary": "This method failed its check, against internal photoemission from one group on 12 channels and photoemission from seven groups on silicon. Between channels, a change in the insulator's conduction edge over the channel's valence edge was 0.68 eV off (root mean square), where 0.5 was allowed and predicting no change gives 0.70. A change of insulator was 0.69 eV off for electrons, against 0.64, and 0.87 for holes, against 0.92. Without silica, both were about twice as far off as predicting no change. Against internal photoemission, the conduction edges of insulators other than silica lay 0.5 eV too low on silicon, on average, and 0.5 eV too high on germanium. Barriers for holes were 0.7 eV too high on average, and Al₂O₃'s and HfO₂'s on silicon 0.9 to 2.3 eV too high. Nine of the alloy channels weren't compared, SiGe among them. The channel's gap, which the barrier for electrons subtracts, is unchecked, as are the density, the permittivity and the bonds.", "properties": {}}, "caveats": ["The potential feels no long-range field, and it sets where the ions near the interface end up, and so the interface's dipole. Melting eight pairs again in r²SCAN moved their mean barriers by up to 0.7 eV, and the standard errors leave that out.", "A stack has a gap if r²SCAN gives it over 0.3 eV at its one k-point. The others are averaged in, and the mean is unsound if they are the majority.", "By our own rule, a cell is partly crystallised if its cations' strongest Bragg peak is over half a perfect crystal's. Glassy ones have 0.15 to 0.4 of it, and some lie between.", "The hybrid's gaps of these glasses can miss those of real films by about 2 eV either way. Silica's is 9.9 eV against a measured 8.9 (Afanas'ev and Stesmans, 2000)."], "this_stack": {"electron_barrier_ev": 0.58, "hole_barrier_ev": 4.173, "r2scan_gap_at_one_k_point_ev": 0.352}, "mean_of_all_stacks": {"electron_barrier_ev": 1.042, "hole_barrier_ev": 3.712, "percent_with_a_gap": 100.0}, "partly_crystallised": false, "strongest_bragg_peak_of_the_cations": 0.16, "mean_atom_of_the_channel_faces": {"bonds_to_insulator_anions": 2.062, "bonds_to_insulator_cations": 0.062, "bonds_along_the_face": 0.0, "share_with_under_four_bonds": 0.0}, "largest_force_left_ev_angstrom": 0.085, "quench_ps": 14.1, "structure_from_learned_potential": {"lattice_angstrom": [[11.229, 0.0, 0.0], [0.0, 11.229, 0.0], [0.0, 0.0, 30.893]], "sites_fractional": [["Ge", 0.9855, 0.025, 0.4497], ["Ge", 0.2161, 0.216, 0.4586], ["Ge", 0.9867, 0.4909, 0.4481], ["Ge", 0.2581, 0.7865, 0.4536], ["Ge", 0.4948, 0.9683, 0.4552], ["Ge", 0.7671, 0.2739, 0.4486], ["Ge", 0.4889, 0.5198, 0.4505], ["Ge", 0.7161, 0.7194, 0.4616], ["Ge", 0.3712, 0.1156, 0.4133], ["Ge", 0.3599, 0.6372, 0.4063], ["Ge", 0.8693, 0.1378, 0.4001], ["Ge", 0.8619, 0.6276, 0.4089], ["Si", 0.1325, 0.3719, 0.4098], ["Si", 0.1158, 0.8895, 0.4087], ["Si", 0.6165, 0.3837, 0.4092], ["Si", 0.6289, 0.8659, 0.4085], ["Si", 0.2478, 0.0001, 0.3642], ["Si", 0.2472, 0.499, 0.3644], ["Si", 0.7464, 0.9966, 0.3638], ["Si", 0.7439, 0.4984, 0.3637], ["Ge", 0.0076, 0.2585, 0.3614], ["Ge", 0.9988, 0.7523, 0.3656], ["Ge", 0.497, 0.2473, 0.3667], ["Ge", 0.5005, 0.7503, 0.3629], ["Ge", 0.1264, 0.1236, 0.318], ["Ge", 0.3736, 0.3764, 0.318], ["Ge", 0.1264, 0.6236, 0.318], ["Ge", 0.3736, 0.8764, 0.318], ["Ge", 0.6264, 0.1236, 0.318], ["Ge", 0.8736, 0.3764, 0.318], ["Ge", 0.6264, 0.6236, 0.318], ["Ge", 0.8736, 0.8764, 0.318], ["Ge", 0.0014, 0.9986, 0.2716], ["Ge", 0.2486, 0.2514, 0.2716], ["Ge", 0.0014, 0.4986, 0.2716], ["Ge", 0.2486, 0.7514, 0.2716], ["Ge", 0.5014, 0.9986, 0.2716], ["Ge", 0.7486, 0.2514, 0.2716], ["Ge", 0.5014, 0.4986, 0.2716], ["Ge", 0.7486, 0.7514, 0.2716], ["Ge", 0.3736, 0.1236, 0.2262], ["Ge", 0.3736, 0.6236, 0.2262], ["Ge", 0.8736, 0.1236, 0.2262], ["Ge", 0.8736, 0.6236, 0.2262], ["Si", 0.1264, 0.3764, 0.2262], ["Si", 0.1264, 0.8764, 0.2262], ["Si", 0.6264, 0.3764, 0.2262], ["Si", 0.6264, 0.8764, 0.2262], ["Si", 0.2486, 0.9986, 0.1817], ["Si", 0.2486, 0.4986, 0.1817], ["Si", 0.7486, 0.9986, 0.1817], ["Si", 0.7486, 0.4986, 0.1817], ["Ge", 0.0014, 0.2514, 0.1817], ["Ge", 0.0014, 0.7514, 0.1817], ["Ge", 0.5014, 0.2514, 0.1817], ["Ge", 0.5014, 0.7514, 0.1817], ["Ge", 0.1264, 0.1236, 0.1363], ["Ge", 0.3736, 0.3764, 0.1363], ["Ge", 0.1264, 0.6236, 0.1363], ["Ge", 0.3736, 0.8764, 0.1363], ["Ge", 0.6264, 0.1236, 0.1363], ["Ge", 0.8736, 0.3764, 0.1363], ["Ge", 0.6264, 0.6236, 0.1363], ["Ge", 0.8736, 0.8764, 0.1363], ["Ge", 0.0025, 0.0017, 0.0916], ["Ge", 0.2511, 0.2512, 0.0897], ["Ge", 0.0001, 0.5049, 0.0878], ["Ge", 0.2534, 0.7459, 0.0891], ["Ge", 0.5016, 0.0018, 0.0901], ["Ge", 0.7482, 0.2557, 0.0883], ["Ge", 0.5109, 0.4988, 0.0843], ["Ge", 0.7527, 0.7446, 0.0894], ["Ge", 0.3759, 0.1252, 0.0441], ["Ge", 0.3801, 0.6249, 0.0393], ["Ge", 0.881, 0.1321, 0.047], ["Ge", 0.8568, 0.6073, 0.0393], ["Si", 0.1439, 0.3888, 0.0453], ["Si", 0.1291, 0.8797, 0.0491], ["Si", 0.6472, 0.3766, 0.0339], ["Si", 0.6317, 0.8809, 0.0476], ["Si", 0.2654, 0.9816, 0.0046], ["Si", 0.2874, 0.4745, 0.9955], ["Si", 0.7743, 0.9875, 0.0074], ["Si", 0.7694, 0.4127, 0.9683], ["Ge", 0.0085, 0.2682, 0.0047], ["Ge", 0.98, 0.7716, 0.0095], ["Ge", 0.4952, 0.2569, 0.9956], ["Ge", 0.4866, 0.7863, 0.9989], ["O", 0.4552, 0.9994, 0.7976], ["Al", 0.5343, 0.7359, 0.7287], ["Al", 0.7257, 0.7481, 0.808], ["O", 0.3625, 0.8832, 0.992], ["Al", 0.74, 0.0474, 0.5075], ["Ti", 0.1879, 0.137, 0.9149], ["Al", 0.9499, 0.6561, 0.8266], ["O", 0.755, 0.7309, 0.5183], ["O", 0.4155, 0.6451, 0.8358], ["O", 0.6316, 0.6734, 0.769], ["O", 0.9128, 0.3747, 0.9742], ["O", 0.8582, 0.9423, 0.7277], ["Ti", 0.4295, 0.0689, 0.6593], ["O", 0.8866, 0.1408, 0.6432], ["O", 0.5968, 0.9895, 0.4967], ["O", 0.275, 0.7999, 0.5754], ["Al", 0.9135, 0.4349, 0.5276], ["Al", 0.9182, 0.2266, 0.7658], ["Ti", 0.1721, 0.7977, 0.8635], ["O", 0.4704, 0.1136, 0.7114], ["O", 0.9444, 0.3769, 0.8788], ["Ti", 0.5877, 0.956, 0.834], ["Al", 0.0461, 0.3952, 0.8359], ["Ti", 0.3029, 0.6581, 0.7939], ["O", 0.6034, 0.0558, 0.6395], ["O", 0.9809, 0.369, 0.7296], ["Al", 0.3478, 0.7876, 0.6236], ["Al", 0.7734, 0.0348, 0.7663], ["Al", 0.6695, 0.1765, 0.9055], ["Ti", 0.6297, 0.3145, 0.8021], ["O", 0.3439, 0.5005, 0.779], ["O", 0.6287, 0.7413, 0.6163], ["O", 0.3871, 0.209, 0.6335], ["O", 0.0238, 0.9417, 0.6614], ["O", 0.093, 0.8612, 0.7397], ["O", 0.8661, 0.9775, 0.4822], ["Al", 0.4986, 0.1199, 0.7657], ["O", 0.2039, 0.9629, 0.88], ["O", 0.7069, 0.269, 0.5976], ["O", 0.0541, 0.1521, 0.8768], ["O", 0.9705, 0.5113, 0.805], ["O", 0.3974, 0.3822, 0.9879], ["Al", 0.8852, 0.4554, 0.7619], ["Ti", 0.9171, 0.2641, 0.915], ["O", 0.4547, 0.2617, 0.7839], ["O", 0.1683, 0.7425, 0.4973], ["O", 0.3874, 0.4803, 0.4903], ["O", 0.2364, 0.512, 0.949], ["O", 0.3782, 0.7067, 0.7364], ["Ti", 0.4634, 0.7596, 0.8892], ["O", 0.4005, 0.6458, 0.6407], ["O", 0.7887, 0.9135, 0.6342], ["O", 0.2906, 0.4061, 0.5803], ["Ti", 0.9232, 0.8274, 0.6278], ["Ti", 0.359, 0.3648, 0.634], ["Al", 0.143, 0.9337, 0.7867], ["O", 0.5849, 0.5714, 0.5705], ["O", 0.094, 0.1224, 0.4743], ["O", 0.5832, 0.24, 0.8606], ["O", 0.7951, 0.6505, 0.8486], ["O", 0.443, 0.9212, 0.8714], ["O", 0.7616, 0.5303, 0.9397], ["O", 0.2758, 0.2612, 0.5072], ["O", 0.5744, 0.6143, 0.6946], ["Ti", 0.9272, 0.0747, 0.693], ["Al", 0.4416, 0.2567, 0.8905], ["Al", 0.2584, 0.4233, 0.9033], ["O", 0.5659, 0.6121, 0.8949], ["Ti", 0.1111, 0.4443, 0.5997], ["O", 0.6532, 0.0168, 0.8842], ["O", 0.3412, 0.149, 0.8679], ["O", 0.8841, 0.0992, 0.802], ["O", 0.6457, 0.1212, 0.7849], ["Al", 0.3111, 0.6217, 0.6906], ["O", 0.0332, 0.9262, 0.8259], ["O", 0.8048, 0.5359, 0.7233], ["O", 0.0486, 0.2724, 0.7993], ["O", 0.1719, 0.5641, 0.7115], ["O", 0.9233, 0.7291, 0.6838], ["O", 0.8859, 0.736, 0.7817], ["O", 0.7441, 0.2959, 0.9361], ["Ti", 0.6263, 0.3932, 0.5754], ["O", 0.5142, 0.4238, 0.624], ["O", 0.0142, 0.7256, 0.873], ["O", 0.7736, 0.7725, 0.9226], ["O", 0.3715, 0.4576, 0.6905], ["O", 0.7767, 0.4834, 0.549], ["O", 0.2728, 0.0141, 0.6777], ["O", 0.0091, 0.3717, 0.5657], ["Al", 0.9353, 0.8077, 0.7344], ["O", 0.4099, 0.4116, 0.883], ["Al", 0.6522, 0.5395, 0.7356], ["O", 0.2323, 0.3131, 0.7373], ["O", 0.5761, 0.4076, 0.7465], ["O", 0.8972, 0.9377, 0.8977], ["Ti", 0.6212, 0.8858, 0.6468], ["O", 0.0314, 0.7526, 0.9564], ["O", 0.7982, 0.3364, 0.7845], ["O", 0.5934, 0.86, 0.7035], ["O", 0.8625, 0.676, 0.6074], ["O", 0.8251, 0.1545, 0.8853], ["O", 0.7659, 0.046, 0.5628], ["O", 0.7274, 0.1993, 0.4946], ["Al", 0.1554, 0.1997, 0.7655], ["O", 0.8755, 0.8907, 0.9937], ["Ti", 0.3266, 0.0058, 0.8419], ["Ti", 0.5625, 0.5881, 0.6334], ["O", 0.2938, 0.7427, 0.8944], ["Ti", 0.7457, 0.1176, 0.6119], ["O", 0.883, 0.3729, 0.4726], ["O", 0.6041, 0.7953, 0.8473], ["O", 0.8165, 0.1554, 0.7273], ["O", 0.2153, 0.0454, 0.9617], ["O", 0.3786, 0.8724, 0.475], ["Ti", 0.1661, 0.9028, 0.6855], ["O", 0.7206, 0.0321, 0.9609], ["O", 0.9978, 0.4862, 0.6505], ["O", 0.0454, 0.2052, 0.9522], ["Al", 0.9341, 0.7902, 0.9161], ["O", 0.2651, 0.2742, 0.9243], ["O", 0.609, 0.4539, 0.8268], ["O", 0.2191, 0.0712, 0.7885], ["O", 0.7171, 0.9073, 0.7964], ["O", 0.5162, 0.3341, 0.5422], ["O", 0.236, 0.7677, 0.6659], ["O", 0.6028, 0.6131, 0.4719], ["O", 0.0027, 0.5426, 0.5012], ["Ti", 0.9475, 0.048, 0.8541], ["Al", 0.7471, 0.9304, 0.9184], ["Ti", 0.8654, 0.5756, 0.6599], ["O", 0.0444, 0.1379, 0.7299], ["O", 0.7249, 0.5216, 0.638], ["Ti", 0.1201, 0.4177, 0.7013], ["O", 0.2636, 0.8502, 0.811], ["O", 0.1274, 0.5946, 0.5823], ["O", 0.5227, 0.2089, 0.9386], ["Ti", 0.1396, 0.7409, 0.5556], ["O", 0.1764, 0.4371, 0.8579], ["O", 0.4477, 0.903, 0.6345], ["O", 0.0202, 0.8333, 0.5807], ["Al", 0.4967, 0.5198, 0.8571], ["Ti", 0.734, 0.6423, 0.5664], ["O", 0.5224, 0.791, 0.9425], ["Al", 0.3661, 0.3705, 0.5292], ["O", 0.1555, 0.6673, 0.8154], ["Ti", 0.3959, 0.3862, 0.7462], ["Al", 0.7204, 0.6346, 0.9009], ["O", 0.186, 0.364, 0.6496]]}, "structure_after_r2scan": {"lattice_angstrom": [[11.229, 0.0, 0.0], [0.0, 11.229, 0.0], [0.0, 0.0, 30.893]], "sites_fractional": [["Ge", 0.9847, 0.0237, 0.4498], ["Ge", 0.212, 0.2144, 0.4569], ["Ge", 0.9876, 0.4899, 0.449], ["Ge", 0.2598, 0.7844, 0.4535], ["Ge", 0.4909, 0.9681, 0.4547], ["Ge", 0.7658, 0.2701, 0.4498], ["Ge", 0.4891, 0.5168, 0.4516], ["Ge", 0.7139, 0.7154, 0.4614], ["Ge", 0.3682, 0.1148, 0.4134], ["Ge", 0.3607, 0.634, 0.407], ["Ge", 0.8668, 0.1349, 0.4005], ["Ge", 0.8624, 0.6256, 0.4101], ["Si", 0.1308, 0.3723, 0.41], ["Si", 0.1159, 0.8872, 0.4099], ["Si", 0.6159, 0.3804, 0.4105], ["Si", 0.6257, 0.8654, 0.4094], ["Si", 0.2467, 0.9984, 0.3641], ["Si", 0.247, 0.4982, 0.3638], ["Si", 0.7446, 0.9943, 0.3634], ["Si", 0.7433, 0.4971, 0.3641], ["Ge", 0.0053, 0.2577, 0.3615], ["Ge", 0.9989, 0.7516, 0.3656], ["Ge", 0.4963, 0.2463, 0.3664], ["Ge", 0.5002, 0.7486, 0.3628], ["Ge", 0.1264, 0.1236, 0.318], ["Ge", 0.3736, 0.3764, 0.318], ["Ge", 0.1264, 0.6236, 0.318], ["Ge", 0.3736, 0.8764, 0.318], ["Ge", 0.6264, 0.1236, 0.318], ["Ge", 0.8736, 0.3764, 0.318], ["Ge", 0.6264, 0.6236, 0.318], ["Ge", 0.8736, 0.8764, 0.318], ["Ge", 0.0014, 0.9986, 0.2716], ["Ge", 0.2486, 0.2514, 0.2716], ["Ge", 0.0014, 0.4986, 0.2716], ["Ge", 0.2486, 0.7514, 0.2716], ["Ge", 0.5014, 0.9986, 0.2716], ["Ge", 0.7486, 0.2514, 0.2716], ["Ge", 0.5014, 0.4986, 0.2716], ["Ge", 0.7486, 0.7514, 0.2716], ["Ge", 0.3736, 0.1236, 0.2262], ["Ge", 0.3736, 0.6236, 0.2262], ["Ge", 0.8736, 0.1236, 0.2262], ["Ge", 0.8736, 0.6236, 0.2262], ["Si", 0.1264, 0.3764, 0.2262], ["Si", 0.1264, 0.8764, 0.2262], ["Si", 0.6264, 0.3764, 0.2262], ["Si", 0.6264, 0.8764, 0.2262], ["Si", 0.2486, 0.9986, 0.1817], ["Si", 0.2486, 0.4986, 0.1817], ["Si", 0.7486, 0.9986, 0.1817], ["Si", 0.7486, 0.4986, 0.1817], ["Ge", 0.0014, 0.2514, 0.1817], ["Ge", 0.0014, 0.7514, 0.1817], ["Ge", 0.5014, 0.2514, 0.1817], ["Ge", 0.5014, 0.7514, 0.1817], ["Ge", 0.1264, 0.1236, 0.1363], ["Ge", 0.3736, 0.3764, 0.1363], ["Ge", 0.1264, 0.6236, 0.1363], ["Ge", 0.3736, 0.8764, 0.1363], ["Ge", 0.6264, 0.1236, 0.1363], ["Ge", 0.8736, 0.3764, 0.1363], ["Ge", 0.6264, 0.6236, 0.1363], ["Ge", 0.8736, 0.8764, 0.1363], ["Ge", 0.0033, 0.9991, 0.092], ["Ge", 0.2514, 0.2498, 0.0903], ["Ge", 0.9991, 0.5039, 0.088], ["Ge", 0.2535, 0.7443, 0.0896], ["Ge", 0.501, 1.0, 0.0907], ["Ge", 0.7501, 0.2524, 0.0887], ["Ge", 0.511, 0.4963, 0.0844], ["Ge", 0.7535, 0.7429, 0.0898], ["Ge", 0.3712, 0.1191, 0.0445], ["Ge", 0.3763, 0.6191, 0.0392], ["Ge", 0.8791, 0.1248, 0.0463], ["Ge", 0.8513, 0.6007, 0.039], ["Si", 0.1407, 0.3839, 0.0452], ["Si", 0.1251, 0.8726, 0.0489], ["Si", 0.6455, 0.3705, 0.0344], ["Si", 0.6294, 0.8765, 0.048], ["Si", 0.2637, 0.9727, 0.0062], ["Si", 0.2848, 0.4652, 0.9958], ["Si", 0.7711, 0.98, 0.007], ["Si", 0.7645, 0.3981, 0.9693], ["Ge", 0.0067, 0.2609, 0.0054], ["Ge", 0.9753, 0.7635, 0.0104], ["Ge", 0.4923, 0.2484, 0.9972], ["Ge", 0.4839, 0.7794, 0.0006], ["O", 0.4492, 0.9761, 0.7982], ["Al", 0.5289, 0.7122, 0.7296], ["Al", 0.7224, 0.7257, 0.808], ["O", 0.3641, 0.8795, 0.9918], ["Al", 0.7394, 0.0468, 0.5075], ["Ti", 0.1829, 0.1215, 0.9159], ["Al", 0.9511, 0.6364, 0.8262], ["O", 0.7549, 0.7176, 0.5198], ["O", 0.4061, 0.624, 0.8359], ["O", 0.6274, 0.6498, 0.7695], ["O", 0.9087, 0.3634, 0.9744], ["O", 0.8531, 0.9195, 0.7284], ["Ti", 0.4236, 0.0441, 0.6588], ["O", 0.8794, 0.1158, 0.6437], ["O", 0.5942, 0.9976, 0.4956], ["O", 0.2646, 0.7804, 0.5769], ["Al", 0.9134, 0.4203, 0.5268], ["Al", 0.912, 0.2045, 0.766], ["Ti", 0.1671, 0.7793, 0.8648], ["O", 0.4622, 0.0859, 0.7114], ["O", 0.9381, 0.3571, 0.8788], ["Ti", 0.5818, 0.9335, 0.8347], ["Al", 0.0408, 0.3736, 0.8363], ["Ti", 0.2934, 0.6327, 0.7939], ["O", 0.5966, 0.0313, 0.6402], ["O", 0.9751, 0.3463, 0.7302], ["Al", 0.3416, 0.7617, 0.6238], ["Al", 0.7676, 0.0121, 0.7669], ["Al", 0.664, 0.1572, 0.9079], ["Ti", 0.6222, 0.2921, 0.8027], ["O", 0.3356, 0.4752, 0.7798], ["O", 0.6249, 0.7159, 0.6166], ["O", 0.3828, 0.1851, 0.6332], ["O", 0.0174, 0.9162, 0.6616], ["O", 0.0882, 0.8392, 0.7402], ["O", 0.8669, 0.9777, 0.484], ["Al", 0.4917, 0.0955, 0.7656], ["O", 0.1992, 0.9435, 0.8811], ["O", 0.6985, 0.2501, 0.6005], ["O", 0.0492, 0.1323, 0.8778], ["O", 0.9652, 0.489, 0.8055], ["O", 0.396, 0.3744, 0.9885], ["Al", 0.8797, 0.4332, 0.7626], ["Ti", 0.911, 0.2476, 0.9163], ["O", 0.448, 0.2373, 0.7839], ["O", 0.1708, 0.7305, 0.497], ["O", 0.3929, 0.4788, 0.4938], ["O", 0.2329, 0.4972, 0.9488], ["O", 0.3727, 0.6815, 0.7371], ["Ti", 0.4586, 0.7401, 0.8901], ["O", 0.3956, 0.6206, 0.6408], ["O", 0.7821, 0.8875, 0.6344], ["O", 0.2894, 0.3884, 0.5807], ["Ti", 0.9179, 0.8029, 0.6272], ["Ti", 0.357, 0.3422, 0.6336], ["Al", 0.1366, 0.9132, 0.7872], ["O", 0.5834, 0.5464, 0.5712], ["O", 0.0899, 0.1236, 0.4745], ["O", 0.5774, 0.2195, 0.8617], ["O", 0.7923, 0.6316, 0.8488], ["O", 0.4372, 0.9012, 0.8721], ["O", 0.7546, 0.5121, 0.9389], ["O", 0.271, 0.258, 0.506], ["O", 0.5668, 0.5907, 0.6954], ["Ti", 0.9209, 0.051, 0.6934], ["Al", 0.4351, 0.2383, 0.8922], ["Al", 0.2541, 0.4062, 0.9038], ["O", 0.5606, 0.5932, 0.8942], ["Ti", 0.1109, 0.4237, 0.5989], ["O", 0.6486, 0.996, 0.8841], ["O", 0.3366, 0.129, 0.8688], ["O", 0.8759, 0.0793, 0.8026], ["O", 0.6388, 0.0982, 0.7846], ["Al", 0.3076, 0.5967, 0.6908], ["O", 0.0274, 0.9089, 0.8265], ["O", 0.7999, 0.5143, 0.7243], ["O", 0.0432, 0.2502, 0.7999], ["O", 0.1684, 0.5391, 0.712], ["O", 0.9201, 0.7053, 0.684], ["O", 0.8828, 0.7143, 0.7816], ["O", 0.7407, 0.2778, 0.9379], ["Ti", 0.6244, 0.3715, 0.573], ["O", 0.5113, 0.4001, 0.6233], ["O", 0.0099, 0.7065, 0.8735], ["O", 0.7674, 0.7555, 0.9224], ["O", 0.3682, 0.433, 0.6906], ["O", 0.7759, 0.464, 0.5496], ["O", 0.2656, 0.9892, 0.6774], ["O", 0.007, 0.3536, 0.5653], ["Al", 0.9314, 0.7853, 0.7341], ["O", 0.4048, 0.3932, 0.8831], ["Al", 0.6466, 0.5158, 0.7358], ["O", 0.2267, 0.2894, 0.7367], ["O", 0.5696, 0.384, 0.747], ["O", 0.8938, 0.9195, 0.8982], ["Ti", 0.6153, 0.8607, 0.6468], ["O", 0.0253, 0.7383, 0.9571], ["O", 0.792, 0.3141, 0.7849], ["O", 0.5899, 0.8349, 0.7036], ["O", 0.8567, 0.6501, 0.6085], ["O", 0.8199, 0.1362, 0.8868], ["O", 0.7573, 0.0298, 0.5635], ["O", 0.7372, 0.2027, 0.4992], ["Al", 0.1493, 0.1783, 0.7655], ["O", 0.8695, 0.8814, 0.9927], ["Ti", 0.3205, 0.9862, 0.8427], ["Ti", 0.56, 0.5624, 0.6338], ["O", 0.2881, 0.7229, 0.895], ["Ti", 0.7367, 0.0982, 0.6127], ["O", 0.8855, 0.3682, 0.4715], ["O", 0.5968, 0.7731, 0.8469], ["O", 0.8106, 0.1319, 0.7275], ["O", 0.2097, 0.0313, 0.9625], ["O", 0.3786, 0.8695, 0.4763], ["Ti", 0.1602, 0.8774, 0.6854], ["O", 0.715, 0.021, 0.96], ["O", 0.9946, 0.4613, 0.6514], ["O", 0.0426, 0.1951, 0.9528], ["Al", 0.9286, 0.7714, 0.9164], ["O", 0.2655, 0.2572, 0.9251], ["O", 0.6022, 0.4323, 0.8267], ["O", 0.2139, 0.0502, 0.7888], ["O", 0.7127, 0.885, 0.7975], ["O", 0.5116, 0.3124, 0.5415], ["O", 0.2313, 0.7419, 0.6668], ["O", 0.6021, 0.6097, 0.4739], ["O", 0.0007, 0.535, 0.5037], ["Ti", 0.9416, 0.0302, 0.8549], ["Al", 0.7442, 0.9141, 0.9191], ["Ti", 0.8614, 0.5518, 0.6606], ["O", 0.0379, 0.1154, 0.7305], ["O", 0.7196, 0.4962, 0.6416], ["Ti", 0.112, 0.3957, 0.7], ["O", 0.2558, 0.8299, 0.8123], ["O", 0.1252, 0.5751, 0.584], ["O", 0.5177, 0.1944, 0.9401], ["Ti", 0.1345, 0.7195, 0.554], ["O", 0.1703, 0.4173, 0.8586], ["O", 0.4416, 0.8774, 0.6352], ["O", 0.0126, 0.8085, 0.5802], ["Al", 0.4907, 0.5007, 0.8567], ["Ti", 0.7305, 0.6235, 0.5653], ["O", 0.5162, 0.771, 0.9433], ["Al", 0.3649, 0.3611, 0.5284], ["O", 0.1444, 0.6474, 0.8143], ["Ti", 0.3888, 0.3618, 0.7464], ["Al", 0.715, 0.617, 0.9005], ["O", 0.1839, 0.3424, 0.6493]]}, "definitions": "The barrier for holes is the channel's valence edge less the insulator's, and that for electrons is the insulator's conduction edge less the channel's. By our own rule, the glass's valence edge passes over one filled level for every 20 anions, which in oxides usually puts it 0.2 to 0.7 eV under the highest, and with nitrogen can put it further. Its conduction edge passes over up to as many empty levels that are spread over fewer than ten atoms.", "run_times": ["r²SCAN and HSE06 on the channel's crystal in our DFT code (8 atoms): 227 s on 16 vCPUs (AMD EPYC).", "melt, quench and vibrations of the glass with PET-MAD, 6 runs (110 atoms): 818 to 1,363 s each on 4 vCPUs (Intel Xeon).", "r²SCAN relaxation of the glass in our DFT code, 6 runs (110 atoms): 114 to 442 s each on 16 vCPUs (AMD EPYC, Intel Xeon).", "levels of the glass in our DFT code, once with HSE06 and twice with dielectric-dependent PBE0, 6 runs (110 atoms): 258 to 387 s each on 16 vCPUs (AMD EPYC, Intel Xeon).", "melt and quench of the insulator on the channel with PET-MAD, 10 runs (236 atoms): 584 to 3,032 s each on 16 vCPUs (AMD EPYC, Intel Xeon).", "r²SCAN relaxation of the stack in our DFT code, 10 runs (236 atoms): 158 to 423 s each on 16 vCPUs (AMD EPYC, Intel Xeon)."]}